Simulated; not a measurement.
{"formula": "La4IrPd", "space_group": "P2_1/m", "property": "relaxed structure and formation energy", "method": {"name": "r²SCAN", "program": "dft", "known_error": "On alloys and other crystals with few anions or none in our tests, it missed measured formation enthalpies by 0.05 eV per atom and volumes by 1.5% on average. Its competing phases and elements may have used any of our builds. Put on one zero, their energies agreed within 0.13 meV per atom in nine of ten, but about one magnetic run in fifty ended in another state."}, "notes": ["A learned potential took the relaxation's first steps, and DFT finished it. No distortion of lower symmetry was looked for, except any that an order of spins or orbitals brings, so the crystal may be unstable against one.", "The values with spin–orbit coupling rest on a further run, with no atom moved. All the others leave it out.", "The hull is built from a list of measured and predicted phases of these elements, in the same method. Most of those were relaxed by a learned potential and then loosely by DFT, which in a few left the potential's cell as it was.", "In our tests the cohesive energies of 22 transition metals missed by 0.4 eV per atom on average, and a compound carries its elements' errors in proportion.", "The states at the Fermi level are averaged over about 0.1 eV.", "A label such as La1 counts that element's sites, in the structure's order.", "The formation energy is relative to double hcp La, fcc Ir and fcc Pd (ferromagnetic in r²SCAN, unlike the real metal; the moments lower that metal by about 10 meV per Pd atom).", "Our list of phases has no other structure of this formula, so none was compared."], "caution": "Some of these results are doubtful; see the notes after them.", "values": {"formation_energy_eV_per_atom": -0.606, "energy_above_hull_meV_per_atom": 35, "cohesive_energy_eV_per_atom": 5.1, "band_gap_eV": 0.0, "states_at_fermi_level_per_eV_per_atom": 1.03, "unenhanced_sommerfeld_coefficient_mJ_per_K2_per_mol_of_atoms": 2.43, "density_g_per_cm3": 7.92, "volume_Å3_per_atom": 29.86, "magnetic_order": "none", "formation_energy_with_spin_orbit_eV_per_atom": -0.598, "band_gap_with_spin_orbit_eV": 0.0, "states_at_fermi_level_with_spin_orbit_per_eV_per_atom": 1.01, "dimensions_of_bonding": 3, "is_polar": false, "nearest_neighbours_Å": {"La–Ir": 2.78, "La–Pd": 2.91}, "neighbours": {"La1": "1 Ir at 2.79 Å, 1 Pd at 2.91 Å (Ir–La–Pd 90°) and 7 La at 3.80 to 3.96 Å [2 more Ir at 3.75 Å]", "La2": "1 Ir at 2.78 Å, 3 Pd (1 at 2.95 and 2 at 3.77 Å) and 7 La at 3.89 to 3.93 Å", "La3": "2 Ir at 3.03 and 3.04 Å, 2 Pd at 3.10 and 3.12 Å and 9 La at 3.51 to 3.96 Å", "Ir": "6 La at 2.78 to 3.04 Å [trigonal prism]", "Pd": "8 La (6 at 2.91 to 3.12 and 2 at 3.77 Å)"}, "lowest_mixture_of_other_formulas": [{"formula": "La5Ir2", "space_group": "C2/c", "share_of_atoms": 0.583, "formation_energy_eV_per_atom": -0.608, "structure_is_from": "the Materials Project"}, {"formula": "LaPd", "space_group": "Cmcm", "share_of_atoms": 0.208, "formation_energy_eV_per_atom": -0.844, "structure_is_from": "the Materials Project"}, {"formula": "La7Pd3", "space_group": "P6_3mc", "share_of_atoms": 0.208, "formation_energy_eV_per_atom": -0.534, "structure_is_from": "the Materials Project"}], "energy_above_that_mixture_meV_per_atom": 35}, "structure": {"cell": {"a": 6.607, "b": 7.081, "c": 8.05, "beta": 107.97}, "sites": [["La", "2e", 0.0593, 0.25, 0.3954], ["La", "2e", 0.0622, 0.25, 0.8836], ["La", "4f", 0.4949, 0.0022, 0.2607], ["Ir", "2e", 0.7459, 0.25, 0.5617], ["Pd", "2e", 0.7297, 0.25, 0.0573]], "relaxed_in": "r²SCAN", "before_relaxation": {"source": "a calculated one from the Alexandria database", "space_group": "P2_1/m", "cell": {"a": 6.592, "b": 7.087, "c": 8.087, "beta": 108.04}, "sites": [["La", "2e", 0.0602, 0.25, 0.3954], ["La", "2e", 0.064, 0.25, 0.8849], ["La", "4f", 0.496, 0.0018, 0.261], ["Ir", "2e", 0.7412, 0.25, 0.561], ["Pd", "2e", 0.7237, 0.25, 0.0555]]}}, "notes_on_the_results": {"notes": ["In a separate calculation of its elastic constants at 0 K, a strain lowered the structure's energy, so it came out mechanically unstable. These values are for it undistorted.", "No lower state came from starting with parallel or opposed spins."]}, "run_times": {"relaxation_and_ground_state": ["The learned potential PET-MAD, first guess at the structure, which DFT may not use (12 atoms): 11 s on 4 vCPUs (Intel Xeon).", "r²SCAN single point, 2 runs (12 atoms): 18 s (96 k-points, light settings) and 67 s (24 k-points, spin-polarised) on 4 vCPUs (AMD EPYC).", "r²SCAN single point, 19 runs (12 atoms): from 14 s to 99 s (both of those: 96 k-points, spin-polarised, light settings) on 16 vCPUs (AMD EPYC), summing to 14 min.", "r²SCAN relaxation (12 atoms, 120 k-points, 6 steps): 16 s on 16 vCPUs (AMD EPYC).", "r²SCAN single point with band energies (12 atoms, 120 k-points, bands at 176 k-points): 25 s on 16 vCPUs (AMD EPYC).", "r²SCAN single point with density of states (12 atoms, 60 k-points, 480-point k-mesh for the density of states): 24 s on 16 vCPUs (AMD EPYC).", "r²SCAN+SOC single point with density of states (12 atoms, 60 k-points, 480-point k-mesh for the density of states): 1.9 min on 16 vCPUs (AMD EPYC).", "Together these used 4.5 vCPU-hours."]}}